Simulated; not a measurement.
{"formula": "Sr4Cu2Al3", "space_group": "C2/m", "property": "electric field gradients and quadrupole couplings", "method": {"name": "r²SCAN", "program": "dft", "known_error": "In our tests on 74 crystals, 83 quadrupole couplings of various elements lay typically 10% from the measured ones, and within 25% four times in five, though small ones can be far off."}, "notes": ["The gradients are for atoms at rest. Vzz is the tensor's principal value of largest size. A coupling is the size of eQVzz/h, for the isotope's tabulated quadrupole moment Q (Stone, IAEA, INDC(NDS)-0833, 2021). A site's number counts its element's sites in the structure's order."], "caution": "Some of these results are doubtful; see the notes after them.", "structure": {"cell": {"a": 16.5, "b": 4.187, "c": 7.749, "beta": 108.28}, "sites": [["Sr", "4i", 0.2347, 0, 0.1891], ["Sr", "4i", 0.4198, 0, 0.6118], ["Cu", "4i", 0.4222, 0, 0.0517], ["Al", "2a", 0, 0, 0], ["Al", "4i", 0.0921, 0, 0.7718]], "relaxed_in": "r²SCAN", "starting_structure": "a calculated one from the Alexandria database"}, "values": {"sites": {"Sr1": {"Vzz_1e21_V_per_m2": 4.39, "asymmetry": 0.52, "isotope": "87Sr", "quadrupole_coupling_size_MHz": 32.4, "highest_NQR_line_MHz": 5.28}, "Sr2": {"Vzz_1e21_V_per_m2": 3.19, "asymmetry": 0.94, "isotope": "87Sr", "quadrupole_coupling_size_MHz": 23.5, "highest_NQR_line_MHz": 3.62}, "Cu": {"Vzz_1e21_V_per_m2": 3.44, "asymmetry": 0.98, "isotope": "63Cu", "quadrupole_coupling_size_MHz": 18.3, "highest_NQR_line_MHz": 10.5}, "Al1": {"Vzz_1e21_V_per_m2": 2.65, "asymmetry": 0.36, "isotope": "27Al", "quadrupole_coupling_size_MHz": 9.38, "highest_NQR_line_MHz": 2.75}, "Al2": {"Vzz_1e21_V_per_m2": 1.06, "asymmetry": 0.43, "isotope": "27Al", "quadrupole_coupling_size_MHz": 3.77, "highest_NQR_line_MHz": 1.09}}}, "ground_state": {"method": "r²SCAN", "program": "dft", "energy_above_hull_meV_per_atom": 73, "magnetic_order": "none"}, "notes_on_the_results": {"notes": ["By Löwdin's projections, Cu's d orbitals hold 9.73 electrons, and dxy + dx²−y² − (dxz + dyz)/2 − dz² is −0.05, with z along the axis of Vzz. These counts move charge from anions to cations, so they compare only between sites with like neighbours, and to about 0.03 electron. A positive imbalance makes Vzz more positive, but uneven p orbitals, which aren't counted, often outweigh it.", "At Sr1, Sr2, Al1 and Al2, a coarser mesh of k-points may change the gradient by up to a quarter, or by 0.04 × 10²¹ V/m² where it is small.", "Where the asymmetry is near 1, Vzz's sign and axis say little."]}, "run_times": {"this_property": ["r²SCAN single point with electric field gradients, 2 runs (9 atoms): 18 s (800 k-points) and 30 s (1,760 k-points) on 16 vCPUs (AMD EPYC).", "r²SCAN single point (9 atoms, 432 k-points): 15 s on 16 vCPUs (AMD EPYC).", "Together these used 17 vCPU-minutes."]}}